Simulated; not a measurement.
{"formula": "Ta2O3(TeO3)2", "space_group": "P2_1/c", "property": "point defect", "of": {"defect": "Ta vacancy", "site": ["Ta", "4e", 0.3671, 0.0042, 0.5986]}, "method": {"name": "HSE06 supercell at one k-point, with the atoms held where r²SCAN left them after a search in PBEsol, and corrected for its size", "program": "VASP 6.6.1, with our DFT code for the band gap and the permittivities, and pydefect 0.10.1 for the correction"}, "notes": ["In such a compound of Ta, HSE06's gap may be too wide as well as too narrow, and the levels' depths err with it.", "The remaining notes are on the crystal's structure and ground state.", "In a wide-gap oxide of Ti, V, Nb, Ta, Mo or W, the gap in r²SCAN is typically 0 to 15% below the measured edge of absorption, by our tests."], "caution": "Some of these results are doubtful; see the notes after them.", "structure": {"cell": {"a": 7.155, "b": 7.557, "c": 14.731, "beta": 102.78}, "sites": [["Ta", "4e", 0.0538, 0.2011, 0.9329], ["Ta", "4e", 0.3671, 0.0042, 0.5986], ["Te", "4e", 0.1292, 0.6367, 0.8162], ["Te", "4e", 0.461, 0.064, 0.8338], ["O", "2a", 0, 0, 0], ["O", "2d", 0.5, 0, 0.5], ["O", "4e", 0.0946, 0.5923, 0.6886], ["O", "4e", 0.1142, 0.0977, 0.3531], ["O", "4e", 0.1751, 0.6705, 0.0526], ["O", "4e", 0.2076, 0.196, 0.5439], ["O", "4e", 0.2771, 0.0487, 0.7202], ["O", "4e", 0.2845, 0.065, 0.9104], ["O", "4e", 0.3986, 0.657, 0.8327], ["O", "4e", 0.4803, 0.1914, 0.3284]], "relaxed_in": "r²SCAN", "starting_structure": "a measured one from the Crystallography Open Database"}, "values": {"host_band_gap_eV": 4.67, "stable_charges": null, "transition_levels": [{"charges": "+3/0", "above_valence_band_eV": null, "below_conduction_band_eV": null}, {"charges": "0/-1", "above_valence_band_eV": null, "below_conduction_band_eV": null}, {"charges": "-1/-3", "above_valence_band_eV": null, "below_conduction_band_eV": null}, {"charges": "-3/-5", "above_valence_band_eV": null, "below_conduction_band_eV": null}]}, "ground_state": {"method": "r²SCAN", "program": "our DFT code", "energy_above_hull_meV_per_atom": 0, "magnetic_order": "none"}, "notes_on_the_results": {"notes": ["Charges from +3 to −5 were calculated, in a supercell of 104 atoms whose images lie 10.4 Å apart. There, at one mean-value k-point, away from Γ, VASP relaxed 85 defect structures with PBEsol, and then, with r²SCAN, the best at each charge that the defect held. A relaxation stops, often at its first step in the second functional, once it is predicted to gain under 4 meV more in the first or 8 meV in the second, and that gain is counted. One that runs out of steps may have up to 50 meV left. The size correction (after Kumagai and Oba) uses a static permittivity of 20 to 27 by axis. Of two sites it is on the one that is lowest at a charge of −5, by 0.62 eV in PBEsol. Its other charges were started only there, and on another site its levels may differ.", "VASP then ran HSE06 on eight of the defect's structures and on the perfect cell, with the atoms held. Those are the states that were stable in r²SCAN or might become so, and the hybrid hasn't tested any other charge. The valence-band top is the perfect cell's highest level, moved by r²SCAN's step from its k-point to the true top, and the gap of 4.7 eV is HSE06's by our DFT code. These values leave out spin–orbit coupling, which narrows the ground state's gap by 0.10 eV.", "The study in r²SCAN has these doubts. The closed shell at a charge of +1 came out unstable beside a stable open one, from whose structure it wasn't started. So a lower form or spin of it may have been missed, and its energy and levels aren't settled. That charge may be the lowest in mid-gap, so the energy there isn't settled. With the Fermi level at the valence-band top, Te on Ta's site and a distant vacancy of Te together cost 2.5 eV less, so there this vacancy may turn into such a pair. Whether a charge more positive than −4 is stable isn't known, since that turns on an energy that this method can't give. The hybrid ran only on its structures, so a level beside a charge of +1 isn't settled here either.", "As the Fermi level rises through the gap, the defect's charge seems to go from +3 to 0, then −1, then −3, then −5. (+3/0) isn't settled, and came out 1.25 eV above the valence-band top and 3.43 eV below the conduction-band bottom. It takes more than one electron at once (negative U), and there the charge +2 lies 0.33 eV higher and +1 lies 0.76 eV higher. (0/−1) isn't settled, and came out 1.71 eV above the valence-band top and 2.96 eV below the conduction-band bottom. (−1/−3) isn't settled, and came out 2.53 eV above the valence-band top and 2.14 eV below the conduction-band bottom. It takes more than one electron at once, but there the charge −2 lies 0.10 eV higher, so near that a negative U isn't shown. (−3/−5) isn't settled: at a charge of −4, the search for a trapped hole found only one that has at most a quarter of its orbital on any one atom, and whose depth this method can't give. Such a carrier can still be a small polaron that one atom shares with its neighbours. By r²SCAN or r²SCAN+rVV10, with the self-interaction taken out, most that we examined had over two thirds of their orbital on seven atoms. Whatever that state's energy, the charges −3 and −5 cross 2.57 eV above the valence-band top and 2.10 eV below the conduction-band bottom. The charge of −3 may not be stable at all, since the state at a charge of −4 may lie lower.", "Counting from the valence-band top, the study from r²SCAN's energies, in the same gap, has (+3/0) at 1.04 eV; (0/−1) at 1.80 eV; (−1/−3) at 2.46 eV; (−3/−5) unsettled at 2.47 eV. Not all of that study's levels are settled.", "At a charge of −5, one Te atom nearby moves 2.0 Å towards the site, and then has 3 O at 1.86 to 1.94 Å. At a charge of −3, one Te atom nearby moves 2.2 Å towards the site, and then has 4 O at 1.90 to 2.19 Å, and two O have formed a bond of 1.47 Å. At a charge of −1, one Te atom nearby moves 3.6 Å, into the empty site, and then has 6 O at 1.82 to 2.05 Å, and two O have formed a bond of 1.46 Å. At a charge of 0, with one unpaired electron and 92% of the atoms' spin on three O, one Te atom nearby moves 3.5 Å, into the empty site, and then has 6 O at 1.84 to 2.12 Å, and two O have formed a bond of 1.35 Å. At a charge of +3, with two unpaired electrons and 96% of the atoms' spin on two O, one O atom nearby moves 1.8 Å, and then has 2 O at 1.44 Å, and 5 atoms have between them formed 3 O–O bonds of 1.23 to 1.44 Å.", "At a charge of +3, HSE06 leaves a force of 1.7 eV/Å, net of any in the perfect cell, on an atom, so that state might gain up to some tenths of an eV by relaxing.", "At a charge of +3 and +1 at least one starting structure didn't settle, or rearranged the whole cell, and is left out. At a charge of −3 or above, the vacancy's holes can bond the anions around it in many ways. So further starting structures brought those anions together, or moved one towards the empty site. The most promising new structures, if any, were also relaxed in r²SCAN, and count where it finds them clearly lower. A still lower one isn't ruled out. At a charge of −5 the correction for the cell's size is 1.8 eV. It takes the charge as a point, and hasn't been tested here at so high a charge, so what rests on that state is less sure than usual.", "Each charge's spin was chosen at a k-point that splits degenerate levels, and in PBEsol unless another came close there, so a higher one may be the true one. At a charge of −1 and 0 it has in effect become Te on Ta's site beside a vacancy of Te. No barrier to that change was calculated, so a plain vacancy may persist, with other levels. Only the nearest neighbours are listed, so longer bonds may be left out."], "on_the_method": {"known_error": "This sort of defect wasn't checked systematically, but donors' levels deeper than 0.1 eV were 0.3 eV from measured ones on average, and anion vacancies' 0.5 eV."}}, "run_times": {"this_property": ["Our DFT code, r²SCAN single point (52 atoms, 18 k-points): 15 s on 16 vCPUs (Intel Xeon).", "Our DFT code, HSE06 single point with band energies (52 atoms, 8 k-points, bands at 2 k-points): 2.1 min on 32 vCPUs (AMD EPYC).", "Our DFT code, r²SCAN single point with band energies (52 atoms, 24 k-points, bands at 4 k-points): 11 s on 16 vCPUs (AMD EPYC).", "Our DFT code, r²SCAN DFPT Γ-point phonons, permittivity and Born charges with their ground state (52 atoms, 18 k-points, further k-points of its own for the field's response): 2.8 min on 16 vCPUs (AMD EPYC).", "pydefect, finite-size charge corrections, 116 runs: 1 to 9 s each on 4 vCPUs (AMD EPYC), summing to 5.5 min.", "Its runs, timed or not, include those on the perfect crystal, and the semilocal search for the defect's structures."]}}